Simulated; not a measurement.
{"material": "Fm-3m TiC(100) on Fm-3m NbN(100)", "family": "joints between two conductors", "design": {"substrate": "NbN", "film": "TiC", "fit": 1}, "method": "One abrupt interface between two stoichiometric slabs in vacuum, at 0 K, with the film strained to the substrate. Indices are on the axes of each space group's standard setting. Each crystal was relaxed beforehand in r²SCAN+rVV10 in VASP. The learned potential PET-MAD ranked its faces and endings, and with D3 chose the arrangement, and but for magnetic metals and some other magnets set the film's thinning and inner displacements and each slab's far face, which DFT holds as they are. r²SCAN+rVV10 in our DFT code (PAW, 480 eV, dipole correction) relaxed up to 6 Å on each side of the interface, and the same atoms of each slab alone, for up to three pairs of endings. The values are those of the pair with the highest work of separation less the cost of its two cuts, which is the potential's less what the bare slabs gain in DFT.", "check_against_measurements": {"summary": "The works were compared with published values for 30 pairs. The 6 pairs of solid elements, whose values rest on estimated surface energies, were 0.27 J/m² off (root mean square), but the 24 of a metal on a carbide, nitride or boride, mostly measured as liquid drops and then raised by 28% (the median by which the solid metals' calculated surface energies exceed their liquids' measured surface tensions), were 1.3 J/m² too high on average, and their differences hardly beat predicting none (1.15 against 1.26 J/m²). The work functions of 41 faces, nearly all of elements, were 0.31 eV off, and 0.11 eV too low on average. Works between other compounds, and the distance, are unchecked. About a fifth of the library was added after this comparison: most of its magnets, ordered alloys and semimetals, every crystal of over 24 atoms, and those with Pr, Nd or a noble gas.", "properties": {"work of separation": {"bar": "missed, with an error in a change of 1.18 J/m², against a bar of 0.45 and 1.44 for predicting no change", "least_change_taken_as_resolved": "1.45 J/m²"}, "contact potential": {"bar": "missed, with an error in a change of 0.41 eV, against a bar of 0.30 and 0.82 for predicting no change", "least_change_taken_as_resolved": "0.45 eV"}}}, "warnings": ["Nothing tests how far the two crystals would react in time, or whether this interface could be grown. Other faces, endings or oxygen contents can give very different values."], "substrate": {"formula": "NbN", "space_group": "Fm-3m", "lattice_lengths_A": [4.404, 4.404, 4.404], "face": "(100)", "cells_in_the_ending": 1, "outer_planes_before_relaxing": "NbN, NbN at 2.2 Å", "on_the_relaxed_bare_face": "each element's outermost atom lies at a depth of 0.0 Å for N and 0.4 Å for Nb", "bare_work_function_eV": 3.28}, "film": {"formula": "TiC", "space_group": "Fm-3m", "lattice_lengths_A": [4.326, 4.326, 4.326], "face": "(100)", "cells_in_the_ending": 1, "outer_planes_before_relaxing": "TiC, TiC at 2.2 Å", "on_the_relaxed_bare_face": "each element's outermost atom lies at a depth of 0.0 Å for C and 0.1 Å for Ti", "note": "The lattice lengths are the unstrained crystal's, and the bare levels the strained film's.", "bare_work_function_eV": 4.56}, "fit": "1 cell of TiC(100) on 1 of NbN(100), with [01-1] along [011], in 9.7 Å² and 24 atoms; the film is strained by +1.8% and +1.8% in the plane and −0.7% along its normal", "values": {"work_of_separation_J_per_m2": 4.15, "shortest_distance_across_A": 2.16, "contact_potential_eV": 1.28}, "standard_errors": {}, "definitions": {"work_of_separation_J_per_m2": "The energy to part the interface into two relaxed slabs, with the film still strained.", "shortest_distance_across_A": "The shortest distance between an atom of the substrate and one of the film.", "contact_potential_eV": "The film's work function less the substrate's, on the bare faces that join."}, "search": ["the learned potential PET-MAD, with D3's dispersion, relaxed 32 placings, and has a work of separation of 4.36 J/m² for this one", "NbN ends, before relaxing and in one cell of its face, in NbN, NbN at 2.2 Å", "TiC ends, before relaxing and in one cell of its face, in TiC, TiC at 2.2 Å"], "other_endings": [], "bonding": "shortest distance across 2.16 Å (Ti–N, the film's atom first); contacts within 1.17 times their covalent radii and 0.7 Å of both atoms' shortest: Ti–N 10.3 per nm² at 2.16 Å, C–Nb 10.3 per nm² at 2.17 Å", "structure": {"cell_A": [[3.114, 0.0, 0.0], [0.0, 3.114, 0.0], [0.0, 0.0, 38.4]], "symbols": "Nb N Nb N Nb N Nb N Nb N Nb N Ti C Ti C Ti C Ti C Ti C Ti C", "substrate_atoms": 12, "positions_from_the_learned_potential_A": [[1.56, 1.56, 7.41], [0.01, 0.0, 7.14], [0.0, 0.0, 9.33], [1.56, 1.56, 9.52], [1.56, 1.56, 11.69], [0.0, -0.0, 11.69], [3.1, 0.02, 14.03], [1.55, 1.58, 13.79], [1.55, 1.56, 16.0], [3.11, 3.11, 16.24], [3.11, 0.0, 18.49], [1.55, 1.56, 18.3], [3.11, 3.11, 31.17], [1.55, 1.56, 31.26], [1.55, 1.56, 29.1], [3.11, 3.11, 29.11], [3.11, 0.0, 26.97], [1.55, 1.55, 26.98], [1.55, 1.56, 24.82], [3.11, 3.11, 24.83], [3.11, 0.01, 22.68], [1.55, 1.56, 22.68], [1.55, 1.56, 20.57], [3.11, 0.0, 20.54]], "relaxed_positions_A": [[1.56, 1.56, 7.41], [0.01, 0.0, 7.14], [0.0, 0.0, 9.33], [1.56, 1.56, 9.52], [1.56, 1.56, 11.69], [0.0, 0.0, 11.69], [3.11, 0.03, 13.83], [1.55, 1.58, 13.97], [1.55, 1.57, 16.26], [3.11, 3.13, 16.05], [3.11, 0.02, 18.37], [1.55, 1.57, 18.45], [3.11, 3.13, 31.2], [1.55, 1.57, 31.29], [1.55, 1.57, 29.13], [3.11, 3.13, 29.14], [3.11, 0.02, 27.0], [1.55, 1.57, 27.0], [1.55, 1.57, 24.86], [3.11, 3.13, 24.85], [3.11, 0.02, 22.73], [1.55, 1.57, 22.7], [1.55, 1.57, 20.61], [3.11, 0.02, 20.54]], "largest_force_eV_per_A": 0.053}, "run_times": ["structure search with the learned potential PET-MAD and D3 (24 atoms): 68 s on 16 vCPUs (AMD EPYC).", "r²SCAN+rVV10 relaxation of a slab in our DFT code, 3 runs (12 to 24 atoms): 21 to 86 s each on 16 vCPUs (AMD EPYC, Intel Xeon).", "r²SCAN+rVV10 single point of a slab in our DFT code, 3 runs (12 to 24 atoms): 7 to 30 s each on 16 vCPUs (AMD EPYC)."]}